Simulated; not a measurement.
{"series": "Wet etching by acetic acid, with 3 further water molecules: Si(NH₂)₃ bound to N", "what_changes": "the group that leaves", "about": "These values are gathered from the members' own records, and the series may have further members that aren't given here. A pair of members is compared in the methods that have both. The methods disagree on it if two put it in opposite orders, each by more than any stated margin, and it's otherwise too close to tell if one is within that margin. Signs are counted likewise. A percentage is null where the mean size is within the margin. Agreement between methods doesn't show that they're right.", "quantities": [{"quantity": "the free energy of the whole reaction with the neutral reagent, between separate molecules with no explicit water at 25 °C, in kJ/mol", "methods_and_checks": ["Each cluster is a free molecule, whose name gives the bond that breaks after a dash, or as atoms 1 and 2 of its SMILES, and one step's rate isn't a film's etch rate. The functionals' values are def2-TZVPD single points by PySCF 2.15.1, in SMD water unless another continuum is named, on B3LYP-D4's structures, which a learned potential proposed, and with B3LYP-D4's vibrations. Any CCSD(T) is Psi4 1.11's DLPNO, with MP2's correction to the basis limit and ωB97M-V's solvation. The separate reactants are the cluster alone, and the etchant with its waters, each at 1 mol/L but for water, which is pure.", "Against eight measured equilibria, ωB97M-V's net reactions are 28 kJ/mol (109%) too favourable for the four in which HF replaces a borate's OH, and 6 (47%) off on average for the rest."], "members": [{"member": "Si(NH₂)₃–NH₂", "ωB97M-V": -38.4, "PBE0-D3(BJ)": -35.1, "r²SCAN-D4": -39.4, "LC-ωPBE-D3(BJ)": -36.8, "CCSD(T)": -36.7, "ωB97M-V in C-PCM": -40.1}, {"member": "Si(NH₂)₃–NHSiH₃", "ωB97M-V": -27.1, "PBE0-D3(BJ)": -22.9, "r²SCAN-D4": -27.8, "LC-ωPBE-D3(BJ)": -24.1, "CCSD(T)": -24.4, "ωB97M-V in C-PCM": -28.7}, {"member": "Si(NH₂)₃–N(SiH₃)₂", "ωB97M-V": -26.9, "PBE0-D3(BJ)": -22.2, "r²SCAN-D4": -28.8, "LC-ωPBE-D3(BJ)": -21.5, "CCSD(T)": -26.0, "ωB97M-V in C-PCM": -28.6}], "agreement": {"margin": 4.0, "all methods": {"on_each_member's_sign": {"agree": 3, "disagree": 0}, "on_each_pair's_order": {"agree": 2, "disagree": 0, "too_close_to_tell": 1}}, "PBE0-D3(BJ) against ωB97M-V": {"on_each_member's_sign": {"agree": 3, "disagree": 0}, "on_each_pair's_order": {"agree": 2, "disagree": 0, "too_close_to_tell": 1}, "mean_difference": 4.07, "mean_absolute_difference_as_percent_of_the_mean_size": 13.2, "mean_absolute_difference_in_changes_between_members_as_percent_of_their_mean_size": 12.2}, "r²SCAN-D4 against ωB97M-V": {"on_each_member's_sign": {"agree": 3, "disagree": 0}, "on_each_pair's_order": {"agree": 2, "disagree": 0, "too_close_to_tell": 1}, "mean_difference": -1.2, "mean_absolute_difference_as_percent_of_the_mean_size": 3.9, "mean_absolute_difference_in_changes_between_members_as_percent_of_their_mean_size": 10.4}, "LC-ωPBE-D3(BJ) against ωB97M-V": {"on_each_member's_sign": {"agree": 3, "disagree": 0}, "on_each_pair's_order": {"agree": 2, "disagree": 0, "too_close_to_tell": 1}, "mean_difference": 3.33, "mean_absolute_difference_as_percent_of_the_mean_size": 10.8, "mean_absolute_difference_in_changes_between_members_as_percent_of_their_mean_size": 33.0}, "CCSD(T) against ωB97M-V": {"on_each_member's_sign": {"agree": 3, "disagree": 0}, "on_each_pair's_order": {"agree": 2, "disagree": 0, "too_close_to_tell": 1}, "mean_difference": 1.77, "mean_absolute_difference_as_percent_of_the_mean_size": 5.7, "mean_absolute_difference_in_changes_between_members_as_percent_of_their_mean_size": 15.7}, "ωB97M-V in C-PCM against ωB97M-V": {"on_each_member's_sign": {"agree": 3, "disagree": 0}, "on_each_pair's_order": {"agree": 2, "disagree": 0, "too_close_to_tell": 1}, "mean_difference": -1.67, "mean_absolute_difference_as_percent_of_the_mean_size": 5.4, "mean_absolute_difference_in_changes_between_members_as_percent_of_their_mean_size": 0.9}}}]}